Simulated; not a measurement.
{"formula": "CO2", "space_group": "Pa-3", "property": "effective masses", "method": {"name": "r²SCAN+rVV10 without spin–orbit coupling or phonons, as the bare bands' conductivity masses, averaged over each edge's carriers at 300 K", "program": "The DFT code and BoltzTraP2 26.3.1"}, "notes": ["The distance to the next band is the least at one k-point, among the states within 0.1 eV of the edge.", "The remaining notes are on the crystal's structure and ground state.", "In a crystal of molecules, the gap in r²SCAN+rVV10 was typically 35 to 45% narrower than by G₀W₀ in our tests."], "caution": "Some of these results are doubtful; see the notes after them.", "structure": {"cell": {"a": 5.442}, "sites": [["C", "4a", 0, 0, 0], ["O", "8c", 0.1231, 0.1231, 0.1231]], "relaxed_in": "r²SCAN+rVV10", "starting_structure": "a measured one from the Crystallography Open Database"}, "values": {"electron_mass_mₑ": 0.71, "electron_density_of_states_mass_mₑ": 0.7, "effective_density_of_conduction_states_at_300_K_per_cm3": 1.5e+19, "conduction_bottom_at": "Γ", "distance_to_the_next_conduction_band_eV": 1.1, "hole_mass_mₑ": 5.0, "hole_density_of_states_mass_mₑ": 9.5, "effective_density_of_valence_states_at_300_K_per_cm3": 7.3e+20, "valence_top_at": "Γ", "distance_to_the_next_valence_band_eV": 0.0}, "ground_state": {"method": "r²SCAN+rVV10", "program": "dft", "energy_above_hull_meV_per_atom": 0, "magnetic_order": "none"}, "notes_on_the_results": {"notes": ["Two bands meet at the valence top, to within 5 meV.", "The remaining notes are on the crystal's structure and ground state.", "Its volume ends 9% smaller than in the measured structure from which it began. The calculation leaves out thermal and zero-point expansion."], "on_the_method": {"known_error": "We have no test on crystals of molecules or on bands as narrow as its holes', whose masses depend strongly on the functional, and whose real carriers often hop as small polarons."}}, "run_times": {"this_property": ["r²SCAN+rVV10 single point with band energies, 2 runs (12 atoms, 54 k-points): 7 s (bands at 66 k-points) and 8 s (bands at 35 k-points) on 4 vCPUs (AMD EPYC).", "r²SCAN+rVV10 single point with band energies, 3 runs (12 atoms, 54 k-points): from 5 s to 8 s (both of those: bands at 320 k-points) on 16 vCPUs (AMD EPYC), summing to 19 s.", "BoltzTraP2, band interpolation and Boltzmann transport (12 atoms, 9 bands, 207 irreducible k-points): 6 s on 4 vCPUs (AMD EPYC).", "Together these used 6.5 vCPU-minutes."]}}